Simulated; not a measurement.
{"film": "amorphous In–Ga–Zn oxide (In:Ga:Zn = 2:1:3)", "defect": "an added water molecule", "series": "Water molecules in amorphous In–Ga–Zn oxide (In:Ga:Zn = 2:1:3), from site to site", "method": "Plane-wave PAW DFT in our DFT code, at the one k-point (¼, ¼, ¼) and at the film's own fixed lattice. r²SCAN found the structures, with the middle of a smooth cutoff at 330 eV in the searches and then at 540 eV. HSE06, DD-PBE0 and HISS are single points at those structures, at 510 eV. DD-PBE0 has 1/ε∞ = 0.26 of exact exchange, by the film's calculated ε∞, and HISS is a double range-separated hybrid. An even number of electrons was relaxed without spin, and then tested for a lower magnetic state in r²SCAN, but not in the hybrids. \"HSE06, relaxed\" is no single point, but has each structure converged again in HSE06. At each charge DFT relaxed starting structures about the site. Where a first round of those gave a form of the wanted sort, with an even number of electrons, a learned potential proposed more. The lowest form of that sort was taken, which needn't be the lowest in the cell. Where hops were searched, it then settled, step by step, into any lower minimum that it reaches with its charge kept, either over less than 0.2 eV or, if that minimum is no hop away, by a way no higher than its lowest hop. The film wasn't annealed about it. Only the neutral molecule was searched, whole or split into two hydroxyls. For those, each H in turn was also tried on every O within 6 Å of the chosen one, so they needn't be neighbours. The first starts lay within about 3.5 Å of the chosen O, and were followed wherever they relaxed to. No dispersion correction was added, which would lower a molecule's energy in the film. Its turning and rattling are treated as harmonic vibrations, which is crude in a wide void. A formation energy counts from the free molecule at rest. The edges are from a 2×2×2 mesh through Γ. Electrons that spread over more than a quarter of the atoms are the band's, and give no value. Atoms' charges and spins, lengths and harmonic wavenumbers are r²SCAN's, the last with all but the defect's own atoms held. A free energy adds the ideal gases, those atoms' modes and an O₂'s spin states, less the chosen O's three modes for each O of the film that those atoms include or replace, and no other change in the film's vibrations or edges. To see whether the glass itself had relaxed, each of r²SCAN's forms was undone and relaxed, which can miss a gain. A form one hop away wasn't, and may include one. It's the end of a hop that was recorded, and others may end lower. In, Ga and Zn count as bonded to O, F or N within 2.65, 2.35 and 2.5 Å, and to Cl within 0.35 more. Two anions are bonded within 2.1 Å, or 2.3 with Cl. A metal's count of O leaves out an added O₂. Its bond to O is broken or made if it passes that length by 0.15 Å on both sides. Coordinates are in Å from the middle of the defect's anions, or from the O that has most of a lone hole, as are a form's distances to the chosen site and to other forms. The film's change leaves out any atom that is added or taken out, with its bonds.", "film's_making": "The film is modelled by 7 cubic, periodic and stoichiometric cells of 162 atoms, with no surface and no hydrogen of their own. A learned potential cooled each from a melt, at 10 K/ps from 1,900 to 700 K, at no pressure. 3 more of this film's cells were dropped for beginning to crystallise. r²SCAN relaxed the cells to zero pressure, though a cube keeps a shear stress of about 1 GPa, and aged them: it put a vacancy (neutral, and +2) or a proton at each O, or a hydride beside each metal atom, relaxed, undid that and relaxed again, and kept any form that was over 0.04 eV lower with no O–O or metal–metal bond. A wider search can still find lower ones. A sputtered or ALD film isn't made so, and its structure may differ.", "known_errors": "At 30 sites of ten such defects in three compositions, r²SCAN's search was repeated with up to twice the starts and other random shakes. Of their 55 forms, 51 kept their energy within 0.05 eV. The other four differed by 0.3 to 0.5 eV (20 to 35% of r²SCAN's mean gap), two each way, so a search can miss a lower form. In cells four times as large, relaxed again in r²SCAN at the lower cutoff and with no new search, 55 formation energies moved by 0.13 eV, and 39 levels by 0.12 (root mean squares; both about 9% of that gap). Those of charged added O, of two holes and of two trapped electrons moved by up to 0.5. At the same structures, 16 r²SCAN levels differed in VASP by 0.04 eV, and 47 formation energies by 0.08 (root mean squares; 3 and 6% of that gap).", "lab_check": "No energy or level of this defect in an amorphous film was compared with a measurement, so those and their trends with composition are unchecked. In crystals, the enthalpies of making Zn(OH)₂, GaOOH and In(OH)₃ from their metals' oxides and water vapour were compared with measured ones, at 298 K and with r²SCAN's harmonic modes. HSE06's were 20% off (0.14 eV for each H₂O; a root mean square), within our bar of 0.2 eV, DD-PBE0's 19%, HISS's 18% and r²SCAN's 6%. HSE06's changes between metals were off by 97% of the measured changes (0.2 eV), which misses our bar of 50%, mostly as it binds GaOOH's water too weakly. The other hybrids' were about as far off, and r²SCAN's by 25%.", "cell": {"atoms": "In24 Ga12 Zn36 O90", "side_Å": 12.56, "film's_density_g/cm³": 6.06}, "site": "cell 1, site 151, an O that was chosen beside its cell's widest void", "cell's_gap_eV": {"r²SCAN": 0.93, "HSE06": 2.02, "DD-PBE0": 2.81, "HISS": 2.91, "HSE06, relaxed": 2.08}, "charges": [{"charge": "0", "starting_structures": "172", "it_is": "two hydroxyls", "its_anions": [{"atom": "O", "its_metals_(and_how_many_O_each_has)": "Zn at 1.92 Å (4 O), Zn at 2.01 Å (6 O), In at 2.25 Å (5 O)", "Bader_charge_e": -1.29}, {"atom": "O", "its_metals_(and_how_many_O_each_has)": "Zn at 1.92 Å (4 O), Zn at 2.06 Å (5 O), Zn at 2.20 Å (6 O)", "Bader_charge_e": -1.25}], "hydrogen": [{"nearest_O_Å": 0.965, "next_O_Å": 2.09, "between_those_O_Å": 2.65, "nearest_O's_metals": "Zn at 1.92 Å (4 O), Zn at 2.06 Å (5 O), Zn at 2.20 Å (6 O)", "other_H_Å": 4.001, "Bader_charge_e": 0.58}, {"nearest_O_Å": 1.032, "next_O_Å": 1.47, "between_those_O_Å": 2.49, "nearest_O's_metals": "Zn at 1.92 Å (4 O), Zn at 2.01 Å (6 O), In at 2.25 Å (5 O)", "other_H_Å": 4.001, "Bader_charge_e": 0.63}], "from_the_chosen_site_Å": 3.48, "film's_change": {"furthest_move": "O by 1.13 Å", "move_over_0.5_Å": "1 O and 2 Zn", "bonds_broken": "1 Zn–O", "bonds_made": "3 Zn–O"}, "its_own_atoms'_wavenumbers_cm⁻¹": [3738, 2424, 1285, 1167, 782, 660, 510, 487, 410, 362, 317, 259], "formation_energy_eV": {"r²SCAN": -0.81, "HSE06": -0.61, "DD-PBE0": -0.64, "HISS": -0.84, "HSE06, relaxed": -0.62}, "to_add_for_a_free_energy_eV": {"against": "0.01 bar of H₂O", "100 °C": 0.85}, "lowest_form_of_the_other_sort": {"it_is": "a whole molecule", "its_anions": [{"atom": "O", "its_metals_(and_how_many_O_each_has)": "Zn at 2.15 Å (5 O), In at 2.16 Å (6 O)", "Bader_charge_e": -1.29}], "hydrogen": [{"nearest_O_Å": 1.169, "next_O_Å": 1.18, "between_those_O_Å": 2.35, "nearest_O's_metals": "Zn at 2.15 Å (5 O), In at 2.16 Å (6 O)", "other_H_Å": 1.666, "Bader_charge_e": 0.64}, {"nearest_O_Å": 1.027, "next_O_Å": 1.49, "between_those_O_Å": 2.49, "nearest_O's_metals": "Zn at 2.15 Å (5 O), In at 2.16 Å (6 O)", "other_H_Å": 1.666, "Bader_charge_e": 0.62}], "from_the_chosen_site_Å": 1.97, "film's_change": {"furthest_move": "O by 0.90 Å", "move_over_0.5_Å": "1 O, 1 Zn and 1 In", "bonds_broken": "2 In–O and 1 Zn–O", "bonds_made": "1 In–O, 1 Ga–O and 1 Zn–O"}, "its_own_atoms'_wavenumbers_cm⁻¹": [2562, 1657, 1322, 1163, 1144, 956, 577, 357, 290], "formation_energy_eV": {"r²SCAN": -0.48, "HSE06": -0.23, "DD-PBE0": -0.25, "HISS": -0.43}, "to_add_for_a_free_energy_eV": {"against": "0.01 bar of H₂O", "100 °C": 0.79}}}], "two_hydroxyls_over_the_whole_molecule_eV": {"r²SCAN": -0.33, "HSE06": -0.38, "DD-PBE0": -0.39, "HISS": -0.41}, "notes": ["In the form of the other sort, relaxing in HSE06 led to another structure, with a move of 0.6 Å, so that has no value."], "note_on_the_runs": "A run of rough relaxations has up to four, with the time of all and the steps of the longest.", "run_times": ["rough r²SCAN relaxations of a search, in our DFT code, 46 runs (162 to 165 atoms): 225 to 1,567 s each on 4 vCPUs (AMD EPYC, Intel Xeon).", "relaxations with a learned potential, and not DFT (165 atoms): 8 s on one shared H100.", "r²SCAN relaxation and single point, in our DFT code, 3 runs (162 to 165 atoms): 221 to 384 s each on 8 vCPUs (AMD EPYC, Intel Xeon).", "single points in HSE06, DD-PBE0, HISS, with the search for lower states, in our DFT code, 2 runs (165 atoms): 37 to 43 s each on one H100.", "HSE06 relaxation and single point, in our DFT code, 2 runs (165 atoms): 22 to 26 s each on one H100.", "r²SCAN force constants by finite differences, in our DFT code, 3 runs (162 to 165 atoms): 202 to 1,759 s each on 8 vCPUs (AMD EPYC, Intel Xeon).", "the molecule H₂O in each method, with its modes, in our DFT code (3 atoms): 463 s on 8 vCPUs (Intel Xeon).", "rough r²SCAN relaxations of a search, in our DFT code (162 atoms): 9 s on one H200.", "r²SCAN relaxation and single point, in our DFT code (162 atoms): 15 s on one H200.", "single points in HSE06, DD-PBE0, HISS, with the search for lower states, in our DFT code (162 atoms): 49 s on one H200.", "HSE06 relaxation and single point, in our DFT code (162 atoms): 23 s on one H200.", "single points in r²SCAN, HSE06, DD-PBE0, HISS, with the search for lower states, in our DFT code (162 atoms): 124 s on one H200.", "single points in HSE06, with the search for lower states, in our DFT code (162 atoms): 36 s on one H200."]}